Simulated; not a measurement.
{"formula": "Ba9In4", "space_group": "I4/m", "property": "surface energy and work function", "of": {"face": "(1 0 0)", "termination": "half a plane of Ba, with In at 1.40 Å beneath it as cut"}, "method": {"name": "r²SCAN on a slab", "program": "dft", "known_error": "In our r²SCAN tests on four faces of Fe and Ni, work functions were 0.25 to 1.0 eV too low, and Fe's mean surface energy matched measurement; other magnets' are untested."}, "notes": ["Those differ slightly, which adds to the error of any difference between the runs, and can by itself fail a check.", "The slab was started in the crystal's magnetic order, and no other was tried at the face.", "The surface stress is rough: in our test on one face of a metal, it went from 0.8 to 1.9 N/m with the mesh and the thickness.", "The cut leaves half of one plane on each side, and a face that ends in a whole plane can have very different values.", "The cut breaks 14.2 Ba–Ba (4.29 to 4.59 Å) and 9.4 Ba–In (3.56 to 4.27 Å) bonds per nm², for the two new faces together.", "The slab is bare and stoichiometric. A learned potential (PET-OMat) chose its cut and starting positions, from which r²SCAN relaxed it, with its middle held. A reconstruction may have been missed, and no other thickness was tried."], "caution": "The crystal's structure or ground state is in some doubt; see the notes after the results.", "structure": {"cell": {"a": 14.111, "c": 6}, "sites": [["Ba", "2a", 0, 0, 0], ["Ba", "8h", 0.1158, 0.3704, 0], ["Ba", "8h", 0.3122, 0.6099, 0], ["In", "8h", 0.099, 0.7612, 0]], "relaxed_in": "r²SCAN", "starting_structure": "a calculated one from the Materials Project", "slab": {"atoms": 52, "thickness_A": 14.1, "surface_cell": {"a": 6.0, "b": 28.22, "gamma": 90.0}}}, "values": {"surface_energy_J_per_m2": 0.4, "work_function_eV": 2.41, "tensile_surface_stress_averaged_over_directions_N_per_m": 0.2, "outer_atoms_move_out_from_slab_middle_A": {"Ba": -0.07}}, "ground_state": {"method": "r²SCAN", "program": "dft", "energy_above_hull_meV_per_atom": 14, "magnetic_order": "ferromagnetic", "kind_of_order_is_decided_in_this_method": false}, "notes_on_the_results": {"notes": ["Another cut of this face gives 0.4 J/m², as the mean of its two sides.", "The remaining notes are on the crystal's structure and ground state.", "The magnetic order is undecided, since a rougher run with opposed spins, which are slight within the atomic spheres, ended near or below parallel spins and wasn't followed up. DFT often gives a metal weak moments that the real one lacks, so this one's may not be real."]}, "run_times": {"this_property": ["The learned potential PET-OMat, first guess at the structure, which DFT may not use (13 atoms): 10 s on 4 vCPUs (AMD EPYC).", "The learned potential PET-OMat, screening and relaxations of candidate slabs, 3 runs (at most 96 atoms): from 27 s (1 face) to 3.1 min (13 faces) on 16 vCPUs, summing to 4.3 min.", "r²SCAN relaxation in a fixed cell, 4 runs (spin-polarised, cell with vacuum, 5 steps): from 3.3 min (52 atoms, 9 k-points) to 12 min (52 atoms, 14 k-points) on 16 vCPUs (AMD EPYC), summing to 32 min.", "r²SCAN relaxation in a fixed cell (52 atoms, 14 k-points, spin-polarised, cell with vacuum, 6 steps): 20 min on 32 vCPUs (Intel Xeon).", "r²SCAN single point, with its SCF unconverged (26 atoms, 40 k-points, spin-polarised, cell with vacuum): 35 min on 16 vCPUs (AMD EPYC).", "r²SCAN single point (26 atoms, 40 k-points, spin-polarised, cell with vacuum): 50 min on 32 vCPUs (Intel Xeon).", "r²SCAN single point (13 atoms, 420 k-points, spin-polarised): 20 min on 16 vCPUs (AMD EPYC).", "r²SCAN single point, 9 runs (spin-polarised): from 1.9 min (13 atoms, 400 k-points) to 18 min (26 atoms, 60 k-points, cell with vacuum) on 16 vCPUs (AMD EPYC), summing to 69 min.", "r²SCAN single point (52 atoms, 20 k-points, spin-polarised, cell with vacuum): 8.9 min on 32 vCPUs (AMD EPYC).", "r²SCAN relaxation in a fixed cell, with its SCF unconverged (26 atoms, 28 k-points, spin-polarised, cell with vacuum): 20 min on 16 vCPUs (AMD EPYC).", "r²SCAN relaxation in a fixed cell (26 atoms, 28 k-points, spin-polarised, cell with vacuum, 7 steps): 1.8 h on 32 vCPUs (AMD EPYC).", "Together these used 148 vCPU-hours.", "These runs were for 6 cuts of its faces together."]}}